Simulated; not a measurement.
{"formula": "SrSiO3", "space_group": "P2_1/c", "property": "point defect", "of": {"defect": "interstitial O"}, "method": {"name": "HSE06 supercell at one k-point, with the atoms held where r²SCAN left them after a search in PBEsol, and corrected for its size", "program": "VASP 6.6.1, with our DFT code for the band gap and the permittivities, and pydefect 0.10.1 for the correction"}, "notes": ["Charges from 0 to −2 were calculated, in a supercell of 80 atoms whose images lie 9.6 Å apart. There, at one mean-value k-point, away from Γ, VASP relaxed nine defect structures with PBEsol, and then, with r²SCAN, the best at each charge that the defect held. A relaxation stops, often at its first step in the second functional, once it is predicted to gain under 4 meV more in the first or 8 meV in the second, and that gain is counted. One that runs out of steps may have up to 50 meV left. The size correction (after Kumagai and Oba) uses a static permittivity of 7.5 to 10.2 by axis.", "Each charge's spin was chosen at a k-point that splits degenerate levels, and in PBEsol unless another came close there, so a higher one may be the true one. Only its likeliest places were calculated, so a lower one may have been missed. Only the nearest neighbours are listed, so longer bonds may be left out.", "The remaining notes are on the crystal's structure and ground state.", "The measured crystal that matches it was made under high pressure, and may be only metastable at normal pressure.", "A real form can lie above another if it is made at high pressure or temperature. DFT can also misrank two forms, as r²SCAN puts rutile above anatase, and hcp Co above bcc.", "The gap in r²SCAN is typically 20 to 30% too narrow, by our tests."], "caution": "Some of these results are doubtful; see the notes after them.", "values": {"host_band_gap_eV": 6.51, "stable_charges": [0, -1, -2], "further_charges_may_be_stable": true, "transition_levels": [{"charges": "0/-1", "above_valence_band_eV": 2.94, "below_conduction_band_eV": 3.57}, {"charges": "-1/-2", "above_valence_band_eV": 3.07, "below_conduction_band_eV": 3.44}]}, "structure": {"cell": {"a": 7.476, "b": 6.079, "c": 13.487, "beta": 117}, "sites": [["Sr", "4e", 0.2151, 0.0994, 0.1256], ["Sr", "4e", 0.2565, 0.5907, 0.3404], ["Si", "4e", 0.1586, 0.0881, 0.4081], ["Si", "4e", 0.4505, 0.6498, 0.1183], ["O", "4e", 0.0122, 0.6163, 0.8529], ["O", "4e", 0.0564, 0.176, 0.8997], ["O", "4e", 0.3072, 0.0898, 0.3441], ["O", "4e", 0.318, 0.0596, 0.5422], ["O", "4e", 0.3979, 0.629, 0.5471], ["O", "4e", 0.4333, 0.6737, 0.2312]], "relaxed_in": "r²SCAN", "starting_structure": "a measured one from the Crystallography Open Database"}, "ground_state": {"method": "r²SCAN", "program": "our DFT code", "energy_above_hull_meV_per_atom": 26, "magnetic_order": "none"}, "notes_on_the_results": {"notes": ["VASP then ran HSE06 on three of the defect's structures and on the perfect cell, with the atoms held. Those are the states that were stable in r²SCAN or might become so, and the hybrid hasn't tested any other charge. The valence-band top is the perfect cell's highest level, moved by r²SCAN's step from its k-point to the true top, and the gap of 6.5 eV is HSE06's by our DFT code.", "As the Fermi level rises through the gap, the defect's charge goes from 0 to −1, then −2. (0/−1) lies 2.94 eV above the valence-band top and 3.57 eV below the conduction-band bottom. (−1/−2) lies 3.07 eV above the valence-band top and 3.44 eV below the conduction-band bottom. No positive state was found to be stable in the gap.", "Counting from the valence-band top, the study from r²SCAN's energies, in the same gap, has (0/−1) at 2.76 eV; (−1/−2) at 3.14 eV.", "At a charge of −2, it has 2 Si at 1.73 to 1.81 Å, and 2 O atoms have moved 0.6 to 0.7 Å away from it. At a charge of −1, with one unpaired electron and 93% of the atoms' spin on two O, it has 1 Si at 1.75 Å, 1 O at 2.08 Å and 2 Sr at 2.42 to 2.56 Å, and one O atom has moved 0.9 Å away from it. At a charge of 0, it has 1 O at 1.55 Å and 1 Si at 1.85 Å.", "At a charge of 0, HSE06 leaves a force of 1.2 eV/Å, net of any in the perfect cell, on an atom, so that state might gain up to some tenths of an eV by relaxing.", "No run was made at a positive charge, since the search stops where PBEsol shows no level of the defect's own for more holes, so such a state isn't ruled out.", "The charge −1 is stable by only 0.06 eV, which is within this method's error, so it may not be stable at all. HSE06 often makes so wide a gap too narrow, by a few tenths of an eV or, in the widest, by over 2 eV, so levels may lie further from one edge or both than is given, and one just inside the true gap may be missed.", "The remaining notes are on the crystal's structure and ground state.", "The crystal lies 26 meV per atom above another structure of this formula, a measured one (COD 2006166) in space group C2/c."], "on_the_method": {"known_error": "This sort of defect wasn't checked systematically, but donors' levels deeper than 0.1 eV were 0.3 eV from measured ones on average, and anion vacancies' 0.5 eV."}}, "run_times": {"this_property": ["Our DFT code, r²SCAN single point (40 atoms, 18 k-points): 12 s on 4 vCPUs (AMD EPYC 9R45).", "Our DFT code, HSE06 single point with band energies (40 atoms, 12 k-points, bands at 1 k-point): 93 s on 16 vCPUs (Intel Xeon).", "Our DFT code, r²SCAN single point with band energies (40 atoms, 36 k-points, bands at 4 k-points): 27 s on 4 vCPUs (Intel Xeon 6975P-C).", "Our DFT code, r²SCAN DFPT Γ-point phonons, permittivity and Born charges with their ground state (40 atoms, 18 k-points, further k-points of its own for the field's response): 2.2 min on 16 vCPUs (AMD EPYC).", "pydefect, finite-size charge corrections, 8 runs: 2 to 4 s each on 4 vCPUs (AMD EPYC), summing to 23 s.", "Its runs, timed or not, include those on the perfect crystal, and the semilocal search for the defect's structures."]}}